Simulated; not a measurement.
{"formula": "YNi2GeSi", "space_group": "I4mm", "property": "orbital make-up of the electronic states", "method": {"name": "r²SCAN, with Löwdin's projections of the states", "program": "our DFT code", "known_error": "In our tests on 61 crystals, our DFT code and VASP agreed within 0.05 eV on a centre and 1 point on a share nine times in ten, but another choice of orbitals often changes a share by 10 to 60% of itself, and typically moves a centre by 0.1 eV, or by 0.3 for an early metal's d and 0.7 for a metal's p."}, "notes": ["Our DFT code projects the states on free atoms' orbitals, made orthogonal by Löwdin's method, and our own script averages over energy, so counts and shares are approximate.", "A shell's centre is the mean energy of the middle 80% of its filled states, over all its element's atoms, and its marks are the means around their 10% and 90% points. Its count includes its share of the bonds, so a formally empty shell has one too.", "Energies are from the Fermi level, and states are counted down to −12 eV, or −17 for Y 4d, Ge 4s, Ge 4p and Si 3p. A shell may have gaps between its marks, so its centre is a mean and needn't be a level. Weight in a distant band can pull a mark far out, and the centre too.", "Densities of states are of both spins, and are converged to about 5%, except beside narrow peaks and in dips. Those at the Fermi level are averaged over about 0.1 eV, so beside a steep edge they take in its tail.", "The rest of the states lies in shells that aren't named, such as most elements' outer s, or in no orbital, as between the atoms. Most metals' empty p shells aren't projected on, so their neighbours' counts and shares take in part of that weight.", "The d shell of Y is wide enough to take in part of the neighbours' states, so its weight in the filled states and at the Fermi level can be too high."], "values": {"filled_shells": {"Y 4d": {"electrons_per_atom": 2.2, "centre_eV": -2.84, "lower_mark_eV": -8.4, "upper_mark_eV": -0.3}, "Ni 3d": {"electrons_per_atom": 8.9, "centre_eV": -2.22, "lower_mark_eV": -3.7, "upper_mark_eV": -0.8}, "Ge 4s": {"electrons_per_atom": 1.4, "centre_eV": -9.44, "lower_mark_eV": -10.9, "upper_mark_eV": -5.0}, "Ge 4p": {"electrons_per_atom": 3.1, "centre_eV": -3.59, "lower_mark_eV": -6.5, "upper_mark_eV": -1.0}, "Si 3p": {"electrons_per_atom": 3.1, "centre_eV": -3.71, "lower_mark_eV": -6.5, "upper_mark_eV": -1.1}}, "states_at_the_fermi_level_per_eV_per_atom": 0.61, "mean_states_per_eV_per_atom_in_ranges_from_the_fermi_level": {"−1.5 to 0 eV": 0.71, "−0.3 to 0 eV": 0.73, "0 to 0.3 eV": 0.5, "0 to 1.5 eV": 0.33}, "shares_at_the_fermi_level_percent": {"Ni 3d": 49, "Y 4d": 22, "Ge 4p": 11, "Si 3p": 10, "Ge 4s": 1, "the rest": 6}, "states_at_the_fermi_level_per_eV_per_atom_of_its_element": {"Y 4d": 0.68, "Ni 3d": 0.75, "Ge 4s": 0.036, "Ge 4p": 0.34, "Si 3p": 0.3}}, "structure": {"cell": {"a": 3.986, "c": 9.645}, "sites": [["Y", "2a", 0, 0, 0], ["Ni", "4b", 0, 0.5, 0.244], ["Ge", "2a", 0, 0, 0.3739], ["Si", "2a", 0, 0, 0.6307]], "relaxed_in": "r²SCAN", "starting_structure": "a calculated one from the Open Quantum Materials Database"}, "ground_state": {"method": "r²SCAN", "program": "our DFT code", "energy_above_hull_meV_per_atom": 0, "magnetic_order": "none"}, "notes_on_the_results": {"notes": ["Within 1.5 eV of the Fermi level the density of states, per eV and atom and averaged over about 0.1 eV, is highest (1.01) at −0.40 eV. It stays above half of that from −0.78 to +0.13 eV. Within 1.5 eV of the Fermi level it is lowest (0.16) at +1.45 eV."]}, "run_times": {"this_property": ["Our DFT code, r²SCAN single point with density of states (5 atoms, 10×10×10 k-mesh, 18×18×18 k-mesh for the density of states): 54 s on 4 vCPUs (AMD EPYC)."]}}